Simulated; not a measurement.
{"series": "SiICH2CHCH2* → SiCH2CHCH2* + I*, on the clean faces of conductors", "what_changes": "the face", "about": "These values are gathered from the members' own records, and the series may have further members that aren't given here. A pair of members is compared in the methods that have both. The methods disagree on it if two put it in opposite orders, each by more than any stated margin, and it's otherwise too close to tell if one is within that margin. Signs are counted likewise. A percentage is null where the mean size is within the margin. Agreement between methods doesn't show that they're right.", "quantities": [{"quantity": "the reaction's energy, in eV", "methods_and_checks": ["Plane-wave PAW DFT. rev-vdW-DF2 made the structures and vibrations, from starts that learned potentials proposed, and r²SCAN+rVV10, optB88-vdW and RPBE are single points on those structures. optB88-vdW is close kin to rev-vdW-DF2, so their agreement shows little, and RPBE has no dispersion, so it binds large fragments too weakly. A star marks what is adsorbed. Each fragment is alone in its cell on a clean face, where a film that grows is crowded and rough. Energies are electronic, with no zero-point energy unless they say so. Against 9 binding energies of H, O and small molecules on Ru, Rh and Ir, derived from measurements, the mean absolute error was 0.33 eV (29% of the mean size) in rev-vdW-DF2, 0.49 (43%) in r²SCAN+rVV10, 0.33 (29%) in optB88-vdW and 0.29 (25%) in RPBE. In rev-vdW-DF2, all of them were too strong. RPBE's error is mostly that of NH₃ and two alkanes, which it binds too weakly or not at all. In rev-vdW-DF2, 7 differences between them of over 0.2 eV (0.61 on average) were 25% off, and 100% had the right sign. So rev-vdW-DF2 missed our pass mark (0.2 eV and 25%, with differences under 50% off and 85% right in sign). Trends between faces are barely tested. No measured case had a halogen, a precursor or a large ligand, or was on Mo or a compound."], "members": [{"member": "CoSi(100)", "rev-vdW-DF2": 0.33, "r²SCAN+rVV10": 0.36, "optB88-vdW": 0.3, "RPBE": 0.2}, {"member": "CoSi₂(110)", "note": "SiICH2CHCH2* moves an atom of the slab by 0.83 Å, so it doesn't simply lie on the face as that was cut.", "rev-vdW-DF2": -0.11, "r²SCAN+rVV10": -0.33, "optB88-vdW": 0.15, "RPBE": -0.16}, {"member": "CoSi₂(111)", "rev-vdW-DF2": -0.23, "r²SCAN+rVV10": -0.33, "optB88-vdW": -0.16, "RPBE": -0.57}, {"member": "IrSi(011)", "rev-vdW-DF2": 0.09, "r²SCAN+rVV10": 0.28, "optB88-vdW": -0.06, "RPBE": -0.35}, {"member": "MnP-type RhSi(011)", "rev-vdW-DF2": -0.04, "r²SCAN+rVV10": 0.02, "optB88-vdW": -0.01, "RPBE": -0.12}, {"member": "NiSi(010)", "rev-vdW-DF2": -0.05, "r²SCAN+rVV10": -0.07, "optB88-vdW": -0.02, "RPBE": 0.0}, {"member": "NiSi(111)", "note": "SiICH2CHCH2* moves an atom of the slab by 1.12 Å, so it doesn't simply lie on the face as that was cut. ", "rev-vdW-DF2": -0.22, "r²SCAN+rVV10": -0.39, "optB88-vdW": -0.15, "RPBE": -0.23}, {"member": "NiSi₂(111)", "rev-vdW-DF2": -0.02, "r²SCAN+rVV10": -0.05, "optB88-vdW": -0.05, "RPBE": -0.04}, {"member": "PtSi(011)", "rev-vdW-DF2": -0.23, "r²SCAN+rVV10": -0.28, "optB88-vdW": -0.14, "RPBE": -0.36}, {"member": "δ-Ni₂Si(100)", "rev-vdW-DF2": -0.55, "r²SCAN+rVV10": -0.66, "optB88-vdW": -0.52, "RPBE": -0.58}], "agreement": {"margin": 0.05, "all methods but RPBE": {"on_each_member's_sign": {"agree": 5, "disagree": 2, "too_close_to_tell": 3}, "on_each_pair's_order": {"agree": 30, "disagree": 4, "too_close_to_tell": 11}}, "all methods": {"on_each_member's_sign": {"agree": 5, "disagree": 2, "too_close_to_tell": 3}, "on_each_pair's_order": {"agree": 27, "disagree": 12, "too_close_to_tell": 6}}, "r²SCAN+rVV10 against rev-vdW-DF2": {"on_each_member's_sign": {"agree": 7, "disagree": 0, "too_close_to_tell": 3}, "on_each_pair's_order": {"agree": 37, "disagree": 0, "too_close_to_tell": 8}, "mean_difference": -0.042, "mean_absolute_difference_as_percent_of_the_mean_size": 52.4, "mean_absolute_difference_in_changes_between_members_as_percent_of_their_mean_size": 53.0}, "optB88-vdW against rev-vdW-DF2": {"on_each_member's_sign": {"agree": 5, "disagree": 2, "too_close_to_tell": 3}, "on_each_pair's_order": {"agree": 32, "disagree": 4, "too_close_to_tell": 9}, "mean_difference": 0.037, "mean_absolute_difference_as_percent_of_the_mean_size": 42.2, "mean_absolute_difference_in_changes_between_members_as_percent_of_their_mean_size": 43.6}, "RPBE against rev-vdW-DF2": {"on_each_member's_sign": {"agree": 6, "disagree": 1, "too_close_to_tell": 3}, "on_each_pair's_order": {"agree": 31, "disagree": 5, "too_close_to_tell": 9}, "mean_difference": -0.118, "mean_absolute_difference_as_percent_of_the_mean_size": 68.4, "mean_absolute_difference_in_changes_between_members_as_percent_of_their_mean_size": 64.4}}}, {"quantity": "the barrier, as the rise from the reactants to the highest of them, the top and the products, in eV", "methods_and_checks": ["Plane-wave PAW DFT. rev-vdW-DF2 made the structures and vibrations, from starts that learned potentials proposed, and r²SCAN+rVV10, optB88-vdW and RPBE are single points on those structures. optB88-vdW is close kin to rev-vdW-DF2, so their agreement shows little, and RPBE has no dispersion, so it binds large fragments too weakly. A star marks what is adsorbed. Each fragment is alone in its cell on a clean face, where a film that grows is crowded and rough. Energies are electronic, with no zero-point energy unless they say so. Against 15 barriers of small molecules on Ru, Rh, Ir and NiAl, derived from measurements (three are those of functionals that match molecular beams, one of them RPBE), the mean absolute error was 0.41 eV (46% of the mean size) in rev-vdW-DF2, 0.50 (55%) in r²SCAN+rVV10, 0.35 (39%) in optB88-vdW and 0.16 (18%) in RPBE. On average rev-vdW-DF2 put the 7 from the gas 0.56 eV (77%) too low, the 5 splittings on the surface 0.29 eV (31%) too low and the 3 recombinations 0.28 eV (22%) too high. In rev-vdW-DF2, 29 differences between them of over 0.2 eV (0.87 on average) were 58% off, and 86% had the right sign. So rev-vdW-DF2 missed our pass mark (0.2 eV and 25%, with differences under 50% off and 85% right in sign). RPBE met it. Trends between faces are barely tested. No measured case had a halogen, a precursor or a large ligand, or was on Mo or a silicide."], "members": [{"member": "CoSi(100)", "rev-vdW-DF2": 0.41, "r²SCAN+rVV10": 0.37, "optB88-vdW": 0.37, "RPBE": 0.42}, {"member": "CoSi₂(110)", "note": "SiICH2CHCH2* moves an atom of the slab by 0.83 Å, so it doesn't simply lie on the face as that was cut.", "rev-vdW-DF2": 0.49, "r²SCAN+rVV10": 0.42, "optB88-vdW": 0.62, "RPBE": 0.83}, {"member": "CoSi₂(111)", "rev-vdW-DF2": 0.41, "r²SCAN+rVV10": 0.52, "optB88-vdW": 0.41, "RPBE": 0.38}, {"member": "IrSi(011)", "rev-vdW-DF2": 0.49, "r²SCAN+rVV10": 0.54, "optB88-vdW": 0.52, "RPBE": 0.45}, {"member": "MnP-type RhSi(011)", "rev-vdW-DF2": 0.3, "r²SCAN+rVV10": 0.3, "optB88-vdW": 0.3, "RPBE": 0.22}, {"member": "NiSi(010)", "rev-vdW-DF2": 0.12, "r²SCAN+rVV10": 0.16, "optB88-vdW": 0.13, "RPBE": 0.2}, {"member": "NiSi(111)", "note": "SiICH2CHCH2* moves an atom of the slab by 1.12 Å, so it doesn't simply lie on the face as that was cut. On a rigid slab the saddle has no imaginary mode, so its lowest one is left out of the rates. The top moves an atom of the slab by 0.77 Å, so it doesn't simply lie on the face as that was cut.", "rev-vdW-DF2": 0.02, "r²SCAN+rVV10": 0.03, "optB88-vdW": 0.04, "RPBE": 0.06}, {"member": "NiSi₂(111)", "rev-vdW-DF2": 0.19, "r²SCAN+rVV10": 0.24, "optB88-vdW": 0.18, "RPBE": 0.21}, {"member": "PtSi(011)", "rev-vdW-DF2": 0.4, "r²SCAN+rVV10": 0.46, "optB88-vdW": 0.46, "RPBE": 0.45}, {"member": "δ-Ni₂Si(100)", "rev-vdW-DF2": 0.06, "r²SCAN+rVV10": 0.09, "optB88-vdW": 0.06, "RPBE": 0.04}], "agreement": {"margin": 0.05, "all methods but RPBE": {"on_each_member's_sign": {"agree": 9, "disagree": 0, "too_close_to_tell": 1}, "on_each_pair's_order": {"agree": 35, "disagree": 2, "too_close_to_tell": 8}}, "all methods": {"on_each_member's_sign": {"agree": 8, "disagree": 0, "too_close_to_tell": 2}, "on_each_pair's_order": {"agree": 31, "disagree": 3, "too_close_to_tell": 11}}, "r²SCAN+rVV10 against rev-vdW-DF2": {"on_each_member's_sign": {"agree": 9, "disagree": 0, "too_close_to_tell": 1}, "on_each_pair's_order": {"agree": 36, "disagree": 1, "too_close_to_tell": 8}, "mean_difference": 0.024, "mean_absolute_difference_as_percent_of_the_mean_size": 15.9, "mean_absolute_difference_in_changes_between_members_as_percent_of_their_mean_size": 28.6}, "optB88-vdW against rev-vdW-DF2": {"on_each_member's_sign": {"agree": 9, "disagree": 0, "too_close_to_tell": 1}, "on_each_pair's_order": {"agree": 39, "disagree": 0, "too_close_to_tell": 6}, "mean_difference": 0.02, "mean_absolute_difference_as_percent_of_the_mean_size": 10.4, "mean_absolute_difference_in_changes_between_members_as_percent_of_their_mean_size": 23.7}, "RPBE against rev-vdW-DF2": {"on_each_member's_sign": {"agree": 8, "disagree": 0, "too_close_to_tell": 2}, "on_each_pair's_order": {"agree": 35, "disagree": 0, "too_close_to_tell": 10}, "mean_difference": 0.037, "mean_absolute_difference_as_percent_of_the_mean_size": 24.6, "mean_absolute_difference_in_changes_between_members_as_percent_of_their_mean_size": 55.1}}}]}